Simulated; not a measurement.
{"material": "amorphous Hf₄₂Al₂₅La₂₁Zr₁₂ oxide", "nominal_atomic_percent": {"Al": 9.03, "Hf": 15.16, "La": 7.58, "O": 63.9, "Zr": 4.33}, "how_its_cells_were_made": "The learned potential PET-MAD-S 1.6 cooled 6 melts of about 99 atoms (starting temperature 4400 to 4500 K) at 96 to 99 K/ps, with its pressure corrected to DFT's, to 45% of their starting temperature, and then to 300 K in a few ps. VASP, in r²SCAN+rVV10 without spin, then relaxed each glass's atoms and volume at 0 K. Springs kept the hot anions from pairing. So fast a quench leaves more disorder than a real glass has, and the composition may really crystallise or unmix.", "cell": "Number 2 of 6. One cell's values scatter about the glass's.", "atoms_in_the_cell": {"Al": 9, "Hf": 15, "La": 7, "O": 64, "Zr": 5}, "structure": {"method": "A learned potential's quench, last relaxed in r²SCAN+rVV10 by our DFT code.", "cubic_cell_side_angstrom": 10.893, "positions_angstrom": {"Al": [[9.0, 1.62, 6.9], [5.02, 9.29, 7.6], [6.06, 10.78, 3.49], [2.5, 8.77, 9.06], [6.99, 2.67, 8.23], [5.51, 8.47, 10.48], [8.41, 8.75, 0.32], [5.48, 4.04, 9.54], [6.52, 0.71, 6.3]], "Hf": [[6.5, 7.49, 4.86], [1.02, 4.84, 1.63], [10.4, 7.13, 5.94], [10.09, 4.01, 4.9], [10.76, 6.92, 9.9], [6.61, 5.99, 1.26], [4.59, 4.94, 6.91], [3.62, 6.86, 2.17], [9.15, 1.56, 2.34], [6.63, 0.83, 0.4], [8.94, 9.64, 4.91], [4.26, 3.58, 1.36], [1.22, 1.63, 0.82], [1.22, 10.39, 6.81], [9.31, 6.5, 2.79]], "La": [[10.01, 0.07, 9.51], [6.3, 3.59, 4.28], [3.13, 1.41, 4.24], [9.28, 3.73, 10.32], [3.86, 1.4, 8.98], [0.3, 9.27, 2.24], [7.64, 6.7, 8.26]], "O": [[0.52, 2.25, 9.45], [1.09, 9.77, 8.71], [7.97, 10.33, 10.56], [9.08, 5.95, 9.89], [0.71, 4.95, 10.35], [5.24, 8.58, 6.03], [3.3, 6.37, 6.37], [10.57, 9.27, 6.18], [1.93, 7.14, 9.37], [0.1, 6.71, 1.33], [6.15, 2.01, 9.67], [8.14, 7.92, 6.02], [3.79, 3.47, 10.15], [7.19, 0.76, 2.44], [8.22, 2.09, 0.64], [10.13, 7.16, 7.94], [2.62, 8.57, 1.78], [1.46, 7.32, 5.04], [8.76, 2.85, 3.88], [1.18, 3.17, 5.1], [9.84, 3.18, 6.75], [10.47, 0.43, 1.0], [10.05, 8.7, 10.47], [2.29, 3.11, 1.71], [4.95, 7.21, 0.73], [8.19, 0.09, 6.27], [5.17, 3.2, 7.83], [7.18, 6.67, 3.15], [4.46, 7.5, 3.9], [2.31, 1.29, 7.03], [2.37, 5.54, 3.14], [7.02, 9.43, 4.13], [9.05, 5.73, 4.92], [8.55, 1.79, 8.62], [10.81, 5.04, 3.3], [6.19, 5.71, 5.99], [0.39, 5.29, 6.2], [3.82, 9.25, 10.08], [2.39, 4.11, 7.86], [8.91, 8.36, 1.91], [3.2, 9.11, 7.44], [2.95, 5.41, 0.76], [7.18, 7.57, 10.77], [5.46, 0.09, 7.55], [5.67, 9.89, 0.69], [4.66, 5.58, 8.91], [10.65, 0.87, 7.09], [5.69, 1.0, 4.83], [4.41, 10.51, 3.04], [7.26, 2.34, 6.5], [8.45, 5.19, 1.49], [5.92, 8.36, 8.73], [10.62, 3.05, 1.48], [9.76, 0.01, 3.59], [5.11, 5.18, 2.49], [5.98, 4.32, 0.32], [1.96, 0.45, 2.29], [10.02, 8.05, 4.05], [4.65, 1.41, 0.76], [2.31, 10.08, 5.1], [3.89, 3.95, 5.31], [7.21, 4.34, 8.82], [4.76, 2.64, 3.04], [2.38, 0.48, 10.61]], "Zr": [[3.64, 10.38, 1.15], [2.67, 5.2, 9.59], [2.11, 5.17, 5.1], [0.92, 2.75, 7.42], [3.23, 8.26, 5.35]]}}, "density": {"method": "The volume that VASP's r²SCAN+rVV10 gave after the learned potential's quench.", "known_error": "It was 4% from the measured density (root mean square) in 45 oxide glasses and dense films.", "g_per_cm3": 6.9}, "thermal_conductivity": {"method": "Calculated by the harmonic theory of Allen and Feldman, in r²SCAN+rVV10 without spin, by our plane-wave PAW DFT code. That relaxed the cell's atoms again at its volume, to 0.003 eV/Å, and found its force constants by perturbation theory, at 500 eV and Γ. They were interpolated to 4×4×4 wavevectors, with the long-ranged forces of the Born charges. A mode's diffusivity sums its couplings to the others by the heat flux, and we gave that sum's delta function a Gaussian's standard deviation of 1.2 meV, which is four spacings of the lower half of the modes. The modes have Bose–Einstein statistics, and the structure is frozen at every temperature. Anharmonicity, the long free paths of sound waves, any electrons' heat and a film's interfaces are left out.", "known_error": "It usually reads low, and it failed its check on films. For about 55 bulk oxide glasses at room temperature, it gave a median 0.8 of the measured value, and 0.65 to 1.1 for eight in ten. About a quarter of those were measured as diffusivities, which we multiplied by our own heat capacities. For 19 oxide and nitride films the median was 0.8 too, but that range was 0.5 to 1.6, and it predicted the changes between one laboratory's films no better than assuming none. In–Zn and In–Ga–Zn oxides read 0.45 to 0.75, and no oxide of Hf or Zr could be checked. Other temperatures are nearly unchecked, and the cold values can be much lower still, as Si₃N₄'s was at 100 K.", "at_300_k_w_per_m_k": 0.824, "along_x_y_and_z_at_300_k_w_per_m_k": [0.886, 0.787, 0.801], "by_temperature_w_per_m_k": {"100 K": 0.379, "150 K": 0.541, "200 K": 0.666, "250 K": 0.758, "300 K": 0.824, "400 K": 0.909, "500 K": 0.956, "600 K": 0.984}}, "dielectric_response": {"method": "Perturbation theory in r²SCAN+rVV10 by our DFT code, on a shifted 2×2×2 mesh, with the ions' part from the harmonic modes at Γ. One soft mode can dominate that part in a cell.", "known_error": "These weren't themselves checked against measurements. In 356 oxide cells both constants were a median 2% above those of a method in VASP, whose static constant erred by about 25% against measured oxides. That one was 1.6 to 1.8 times too high for five of nine films with much La or Zr, and only 0.4 to 0.6 of the four highest measured constants, those of Nb₂O₅, SrTa₂O₆, LaLuO₃ and a bismuth borate.", "electronic_dielectric_constant": 4.0, "static_dielectric_constant": 18.9, "mean_born_charges_e": {"Al": 2.92, "Hf": 4.81, "La": 4.21, "O": -2.38, "Zr": 4.86}}, "run_times": ["r²SCAN+rVV10 relaxation, perturbation theory with a field and Allen–Feldman sums in our DFT code (100 atoms): 647 s on 16 vCPUs (AMD EPYC)."]}